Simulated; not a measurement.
{"formula": "Ta6Mn5Fe", "space_group": "Immm", "property": "electric field gradients and quadrupole couplings", "method": {"name": "r²SCAN", "program": "dft", "known_error": "In our tests on 74 crystals, none a known magnet or with a U, 83 quadrupole couplings lay typically 10% from the measured ones, but small ones can be far off, and in four salts with nearly degenerate d orbitals Fe's Mössbauer splittings were mostly 1.6 to 3 times too large."}, "notes": ["The gradients are for atoms at rest. Vzz is the tensor's principal value of largest size. A coupling is the size of eQVzz/h, for the isotope's tabulated quadrupole moment Q (Stone, IAEA, INDC(NDS)-0833, 2021). A site's number counts its element's sites in the structure's order.", "Spin–orbit coupling is left out, which can move the gradients at and beside Ta. In our tests it moved some heavy elements' by next to nothing, and Bi's in Bi₂Se₃ by over half.", "The gradients are those of the magnetic state, whose order, uneven filling of the orbitals or slight distortion can give a site a gradient or an asymmetry that the structure's symmetry forbids. Where it makes a site's atoms differ, the largest is given. An NQR line leaves out the hyperfine field of that order, which would split it.", "The remaining notes are on the crystal's structure and ground state.", "r²SCAN puts the magnetic metals Cr, Fe and Co too low in energy beside many of their compounds, so one that has been made can seem unstable, most of all where that element is among its competing phases.", "r²SCAN can give a metal moments that are too large, or that the real one lacks, and can choose the wrong order."], "caution": "Some of these results are doubtful; see the notes after them.", "values": {"sites": {"Ta1": {"Vzz_1e21_V_per_m2": 2.51, "asymmetry": 0.13, "isotope": "181Ta", "quadrupole_coupling_size_MHz": 192, "highest_NQR_line_MHz": 41.1}, "Ta2": {"Vzz_1e21_V_per_m2": -1.18, "asymmetry": 0.52, "isotope": "181Ta", "quadrupole_coupling_size_MHz": 90.2, "highest_NQR_line_MHz": 18.8}, "Mn1": {"Vzz_1e21_V_per_m2": 1.46, "asymmetry": 0.18, "Vzz_axis": "along b", "isotope": "55Mn", "quadrupole_coupling_size_MHz": 11.7, "highest_NQR_line_MHz": 3.48}, "Mn2": {"Vzz_1e21_V_per_m2": -0.04, "asymmetry": 0.91, "Vzz_axis": "at 69° to its shortest bond (to Ta)", "isotope": "55Mn", "quadrupole_coupling_size_MHz": 0.336, "highest_NQR_line_MHz": 0.09}, "Mn3": {"Vzz_1e21_V_per_m2": -0.37, "asymmetry": 0.49, "Vzz_axis": "along b", "isotope": "55Mn", "quadrupole_coupling_size_MHz": 2.94, "highest_NQR_line_MHz": 0.844}, "Fe": {"Vzz_1e21_V_per_m2": 0.77, "asymmetry": 0.04}}}, "structure": {"cell": {"a": 4.308, "b": 6.095, "c": 12.916}, "sites": [["Ta", "4g", 0, 0.2486, 0], ["Ta", "8l", 0, 0.2505, 0.333], ["Mn", "2b", 0, 0.5, 0.5], ["Mn", "4i", 0, 0, 0.1666], ["Mn", "4j", 0.5, 0, 0.3337], ["Fe", "2c", 0.5, 0.5, 0]], "relaxed_in": "r²SCAN", "starting_structure": "a calculated one from the Alexandria database"}, "ground_state": {"method": "r²SCAN", "program": "dft", "energy_above_hull_meV_per_atom": 21, "magnetic_order": "antiferromagnetic"}, "notes_on_the_results": {"notes": ["At Mn2, a coarser mesh of k-points changes the gradient by 27%.", "By Löwdin's projections, Mn1's d orbitals hold 6.00 electrons, and dxy + dx²−y² − (dxz + dyz)/2 − dz² is 0.00, with z along the axis of Vzz; Mn2's d orbitals hold 5.98 electrons, and dxy + dx²−y² − (dxz + dyz)/2 − dz² is 0.00, with z along the axis of Vzz; Mn3's d orbitals hold 5.99 electrons, and dxy + dx²−y² − (dxz + dyz)/2 − dz² is 0.00, with z along the axis of Vzz. These counts move charge from anions to cations, so they compare only between sites with like neighbours, and to about 0.03 electron. A positive imbalance makes Vzz more positive, but uneven p orbitals, which aren't counted, often outweigh it.", "At Ta1, Ta2 and Fe, a coarser mesh of k-points may change the gradient by up to a quarter, or by 0.04 × 10²¹ V/m² where it is small.", "Where the asymmetry is near 1, Vzz's sign and axis say little."]}, "run_times": {"this_property": ["r²SCAN single point with electric field gradients, 2 runs (24 atoms, spin-polarised): 2.2 min (288 k-points) and 4.4 min (576 k-points) on 16 vCPUs (AMD EPYC).", "r²SCAN single point (24 atoms, 288 k-points, spin-polarised): 2.8 min on 16 vCPUs (AMD EPYC).", "Together these used 2.5 vCPU-hours."]}}